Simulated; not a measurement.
{"formula": "Ni2IrCu", "space_group": "Cmmm", "property": "electric field gradients and quadrupole couplings", "method": {"name": "r²SCAN", "program": "our DFT code", "known_error": "These runs use our DFT code's usual PAW data, as the ground state did."}, "notes": ["The gradients are for atoms at rest. Vzz is the tensor's principal value of largest size. A coupling is the size of eQVzz/h, for the isotope's tabulated quadrupole moment Q (Stone, IAEA, INDC(NDS)-0833, 2021).", "Spin–orbit coupling is left out, which can move the gradients at and beside Ir. In our tests it moved some heavy elements' by next to nothing, and Bi's in Bi₂Se₃ by over half.", "The gradients are those of the magnetic state, whose order, uneven filling of the orbitals or slight distortion can give a site a gradient or an asymmetry that the structure's symmetry forbids. Where it makes a site's atoms differ, the largest is given. An NQR line leaves out the hyperfine field of that order, which would split it.", "The remaining notes are on the crystal's structure and ground state.", "r²SCAN can give a metal moments that are too large, or that the real one lacks, and can choose the wrong order."], "caution": "Some of these results are doubtful; see the notes after them.", "values": {"sites": {"Ni": {"Vzz_1e21_V_per_m2": -3.32, "asymmetry": 0.43, "isotope": "61Ni", "quadrupole_coupling_size_MHz": 13.0, "highest_NQR_line_MHz": 6.7}, "Ir": {"Vzz_1e21_V_per_m2": 2.42, "asymmetry": 0.51, "Vzz_axis": "along c (towards a neighbouring Ir)", "isotope": "191Ir", "quadrupole_coupling_size_MHz": 47.8, "highest_NQR_line_MHz": 25.0}, "Cu": {"Vzz_1e21_V_per_m2": 1.06, "asymmetry": 0.59, "isotope": "63Cu", "quadrupole_coupling_size_MHz": 5.64, "highest_NQR_line_MHz": 2.98}}}, "structure": {"cell": {"a": 5.128, "b": 7.179, "c": 2.568}, "sites": [["Ni", "4e", 0.25, 0.25, 0], ["Ir", "2c", 0.5, 0, 0.5], ["Cu", "2d", 0, 0, 0.5]], "relaxed_in": "r²SCAN", "starting_structure": "a calculated one from the Alexandria database"}, "ground_state": {"method": "r²SCAN", "program": "our DFT code", "energy_above_hull_meV_per_atom": 43, "magnetic_order": "ferromagnetic"}, "notes_on_the_results": {"notes": ["By Löwdin's projections in our DFT code, Ir's d orbitals hold 8.06 electrons, and dxy + dx²−y² − (dxz + dyz)/2 − dz² is +0.25, with z along the axis of Vzz. These counts move charge from anions to cations, so they compare only between sites with like neighbours, and to about 0.03 electron. A positive imbalance makes Vzz more positive, but uneven p orbitals, which aren't counted, often outweigh it.", "The gradient at Ir is less sure than the known error says.", "The gradient at Ni is less sure than the known error says. In our repeats of gradients over 0.3 × 10²¹ V/m² that passed our other checks, our DFT code's and VASP's sizes differed by over a quarter at 17 of 48 sites of Ni, against 4% of the sites of most other elements.", "At Ni and Cu, a coarser mesh of k-points may change the gradient by up to a quarter, or by 0.04 × 10²¹ V/m² where it is small."]}, "run_times": {"this_property": ["Our DFT code, r²SCAN single point with electric field gradients (4 atoms, 21,296 k-points, spin-polarised): 3.0 min on 16 vCPUs (Intel Xeon).", "Our DFT code, r²SCAN single point with electric field gradients on a coarser k-mesh as a check (4 atoms, 8,192 k-points, spin-polarised): 42 s on 16 vCPUs (Intel Xeon).", "Our DFT code, r²SCAN single point (4 atoms, 4,394 k-points, spin-polarised): 50 s on 16 vCPUs (AMD EPYC).", "Together these used 72 vCPU-minutes."]}}